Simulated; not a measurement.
{"formula": "LiHgGaF6", "space_group": "P-31c", "property": "electric field gradients and quadrupole couplings", "method": {"name": "r²SCAN", "program": "dft", "known_error": "These runs use's own PAW data, which differ from the ground state's."}, "notes": ["The gradients are for atoms at rest. Vzz is the tensor's principal value of largest size. A coupling is the size of eQVzz/h, for the isotope's tabulated quadrupole moment Q (Stone, IAEA, INDC(NDS)-0833, 2021).", "Spin–orbit coupling is left out, which can move the gradients at and beside Hg. In our tests it moved some heavy elements' by next to nothing, and Bi's in Bi₂Se₃ by over half.", "We haven't compared a gradient at Hg with measurement, so the known error doesn't cover it.", "The remaining notes are on the crystal's structure and ground state.", "The gap of a halide in r²SCAN is typically 25 to 35% too narrow, by our tests.", "With spin–orbit coupling a gap in r²SCAN is usually too narrow, so it needn't be nearer the real one than the gap without."], "structure": {"cell": {"a": 5.111, "c": 9.764}, "sites": [["Li", "2c", "1/3", "2/3", 0.25], ["Hg", "2b", 0, 0, 0], ["Ga", "2d", "2/3", "1/3", 0.25], ["F", "12i", 0.0156, 0.3712, 0.6416]], "relaxed_in": "r²SCAN", "starting_structure": "a calculated one from the Alexandria database"}, "values": {"sites": {"Li": {"Vzz_1e21_V_per_m2": -0.013, "asymmetry": 0.0, "isotope": "7Li", "quadrupole_coupling_size_MHz": 0.013, "highest_NQR_line_MHz": 0.006}, "Hg": {"Vzz_1e21_V_per_m2": -3.38, "asymmetry": 0.0, "Vzz_axis": "along c", "isotope": "201Hg", "quadrupole_coupling_size_MHz": 31.6, "highest_NQR_line_MHz": 15.8}, "Ga": {"Vzz_1e21_V_per_m2": 0.81, "asymmetry": 0.0, "isotope": "69Ga", "quadrupole_coupling_size_MHz": 3.36, "highest_NQR_line_MHz": 1.68}, "F": {"Vzz_1e21_V_per_m2": 9.84, "asymmetry": 0.58}}}, "ground_state": {"method": "r²SCAN", "program": "dft", "energy_above_hull_meV_per_atom": 0, "magnetic_order": "none"}, "run_times": {"this_property": ["r²SCAN single point with electric field gradients (18 atoms, 256 k-points): 15 s on 4 vCPUs (Intel Xeon)."]}}